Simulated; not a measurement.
{"film": "amorphous Y₂Si₂O₇", "guest": "Pd", "charge": "+1", "method": "Plane-wave PAW DFT in our DFT code, at Γ, in fixed periodic cells with one added atom of the guest. Many starts were proposed by a learned potential, and r²SCAN found every structure here, with a cutoff of 330 eV, coarse grids and a held total spin. Energies are single points at those structures, with a free spin and the program's search for lower electronic states, in r²SCAN, r²SCAN+rVV10 and PBEsol at 570 eV, and in HSE06 and DD-PBE0 at 510 eV. (The cutoffs are smooth, and the program's warnings quote their upper ends, 10% higher.) Another method may prefer another site, spin or path than r²SCAN's. DD-PBE0 is PBE0 with 1/ε∞ of exact exchange, here 0.32. A full shell with a wide gap was tested for a magnetic state only in r²SCAN. There is no spin–orbit coupling, and no thermal or zero-point term. A cell's highest filled and lowest empty Kohn–Sham levels are given where they lie at the guest, shifted for its images, which can put them outside the gap.", "cells": "The film is modelled by 5 periodic cells, with no surface, which were chosen from 8 for a low energy and a wide gap. They were quenched from the melt, with springs to keep hot anions from pairing: 5 by the learned potential NEP89, under 1 GPa, at a median of about 9 K/ps. The learned potential PET-MAD-S 1.6 then annealed each briefly and kept whichever of 210 or more local disturbances lowered it, and r²SCAN+rVV10 relaxed it to zero stress. This record uses 2 of them.", "check_against_measurements": "This film and charge haven't been checked. In the method's main check, which it missed, singly charged ions' barriers in SiO₂ and As₂Se₃ were about a quarter too low. Six looser comparisons were from 56% too low to 31% too high, and four disputed or doubtful measurements were missed by factors of 2 to 9.", "known_errors": "Cells' barriers scatter by a median 21% of their mean. A missed chain leaves a barrier too high, and a missed site too low. Searched twice as hard from another seed, 11 barriers under 2.8 eV moved by a mean of 7% (37% at worst). Higher ones are usually too high: 11 moved by a mean of 12% (39% at worst), mostly downwards. The RPA, at r²SCAN's structures, differed from 113 full shells' barriers by a mean of 4%, and VASP's r²SCAN from 14 barriers by 1%. In cells four times as large, 9 barriers at charge +1 moved by a mean of 1.4%, and 3 other saddles weren't found again. Real films have rarer and deeper traps, and other defects, than a few small cells do.", "film_alone": {"atoms_in_a_cell": {"O": 70, "Si": 20, "Y": 20}, "density_g_per_cm3": 4.04, "r²SCAN_permittivity_at_Γ_as_a_median_of_three_cells": {"static": 10.99, "optical": 3.09}, "gap_at_Γ_eV": {"r²SCAN": 4.9, "r²SCAN+rVV10": 4.79, "PBEsol": 4.26, "HSE06": 6.02, "DD-PBE0": 7.46}}, "definitions": "A cell's barrier is the highest top on the lowest chain of hops found that takes the guest from its lowest site to a site at least 10 Å away, and counts from the lowest site. The search, in r²SCAN, pulled the guest from the low sites in many directions, ran elastic bands between some of them, converged the saddles that mattered, and relaxed to both sides of each. The other methods were run only at the first site and r²SCAN's one or two highest tops, so they can miss their own highest. It's that atom's own barrier, with no field and no other defect. The charge is the whole cell's, and the barrier has no correction for its images. The film's strain energy is that of its atoms as they stand, with the guest taken away, over the untouched film. Its lasting change compares the last site with the first, each emptied and relaxed. Two of the film's atoms count as bonded up to 0.33 Å over their covalent radii's sum, unless both are Si, Ge, B or P and they share two or more N, O or C neighbours. A bond is listed as broken or made only if their distance also changes by over 0.5 Å, and a metal's contacts with metals, Si or Ge aren't listed.", "this_charge's_mean_energy_over_the_stablest_at_mid-gap_eV": {"r²SCAN": 0.0, "HSE06": 0.0}, "mean_barrier_eV": {"r²SCAN": 2.8, "r²SCAN+rVV10": 2.8, "PBEsol": 2.35, "HSE06": 2.72, "DD-PBE0": 2.73}, "methods_spread_percent_of_r²SCAN's": 16, "methods_agree_on_the_cells'_order": true, "rates": {"about": "log₁₀ of the rate a second of such a move, from each method's mean barrier, with an assumed prefactor of 10¹³ a second, no field, and the film and the charge unchanged. An error of 0.2 eV is 1.5 powers of ten at 400 °C.", "100 °C": {"r²SCAN": -24.8, "r²SCAN+rVV10": -24.8, "PBEsol": -18.7, "HSE06": -23.7, "DD-PBE0": -23.9, "r²SCAN's_slowest_and_fastest_cells": [-25.3, -24.2]}, "400 °C": {"r²SCAN": -8.0, "r²SCAN+rVV10": -8.0, "PBEsol": -4.6, "HSE06": -7.4, "DD-PBE0": -7.4, "r²SCAN's_slowest_and_fastest_cells": [-8.2, -7.6]}}, "by_cell": {"cell 1": {"search": "6 paths that a learned potential proposed, 466 pulls (9 of them drawing together atoms of the film that had lost a bond) and 13 bands met 181 sites and 39 converged saddles, in 14,877 force calls, of which the last 4,151 gained little or nothing.", "barrier_eV": {"r²SCAN": 2.76, "r²SCAN+rVV10": 2.75, "PBEsol": 2.34, "HSE06": 2.71, "DD-PBE0": 2.73}, "r²SCAN": {"lowest_site": {"film's_bonds_changed": {"broken": {"Y–O": 8, "Si–O": 1}, "made": {"Y–O": 7, "Si–O": 1}}, "neighbours_Å": "O 2.14, O 2.16, O 2.17", "guest's_Bader_charge_e": 0.49, "cell's_moment_μB": 1.0, "guest's_Hirshfeld_moment_μB": 0.72, "highest_filled_level": {"over_the_film's_valence_edge_eV": 1.29, "share_on_the_guest": 0.58}, "lowest_empty_level": {"over_the_film's_valence_edge_eV": 2.92, "share_on_the_guest": 0.67}, "film's_strain_energy_eV": 1.1, "atoms_within_3.6_Å_of_the_guest_xyz": "O -0.25 -0.80 1.97; O 0.08 0.71 -2.04; O 2.12 0.38 -0.29; O 0.32 2.90 0.40; O -2.26 1.92 0.69; Y -1.04 -2.72 1.02; Si -1.24 3.00 0.04; Y -2.12 0.56 2.40; Si -0.68 1.97 -2.71; O -0.24 -3.29 -0.97; Y 2.51 -0.33 -2.37; Y 2.40 2.54 -0.40; O 2.51 -2.34 -0.95"}, "highest_top": {"distance_from_the_lowest_site_Å": 4.0, "film's_bonds_changed_since_then": {"broken": {"Y–O": 8, "Si–O": 1}, "made": {"Y–O": 8, "Si–O": 1}}, "neighbours_Å": "O 2.14, O 2.15, O 2.16, O 2.26, Y 2.91, Y 2.98", "guest's_Bader_charge_e": 0.45, "cell's_moment_μB": 1.0, "guest's_Hirshfeld_moment_μB": 0.67, "highest_filled_level": {"over_the_film's_valence_edge_eV": 0.74, "share_on_the_guest": 0.52}, "lowest_empty_level": {"over_the_film's_valence_edge_eV": 2.26, "share_on_the_guest": 0.64}, "film's_strain_energy_eV": 1.6, "atoms_within_3.6_Å_of_the_guest_xyz": "O 1.92 0.93 -0.19; O 1.08 -0.51 1.79; O -1.88 -0.99 -0.39; O -1.41 1.68 -0.53; Si -2.27 0.42 -1.12; Si 2.40 -0.22 0.90; Y 0.59 2.37 -1.58; Y -0.78 -2.68 1.04; O -1.69 0.17 -2.63; O -1.62 -1.27 2.51; O -0.50 1.93 2.75; O 2.98 -1.67 0.37; O 0.00 -3.25 -1.36"}, "hops": [{"top_eV": 1.97, "neighbours_at_the_top_Å": "O 2.09, O 2.16, O 2.16, Y 3.03", "next_site_eV": 0.45, "neighbours_there_Å": "O 2.14, O 2.18, O 2.24, O 2.33", "guest_moves_Å": 0.3, "film's_largest_move_Å": 2.1, "lesser_sites_passed": 5}, {"top_eV": 2.45, "neighbours_at_the_top_Å": "O 2.08, O 2.27, O 2.35, O 2.38, O 2.48, Si 2.56, Y 2.83, Y 2.86", "next_site_eV": 1.74, "neighbours_there_Å": "O 2.10, O 2.21, O 2.23, O 2.24, O 2.52", "guest_moves_Å": 2.1, "film's_largest_move_Å": 2.6, "lesser_sites_passed": 2}, {"top_eV": 2.76, "neighbours_at_the_top_Å": "O 2.14, O 2.15, O 2.16, O 2.26, Y 2.91, Y 2.98", "next_site_eV": 0.99, "neighbours_there_Å": "O 2.14, O 2.18, O 2.42, O 2.63", "guest_moves_Å": 3.8, "film's_largest_move_Å": 1.0, "lesser_sites_passed": 1}, {"top_eV": 2.55, "neighbours_at_the_top_Å": "O 2.15, O 2.17, O 2.46, O 2.53", "next_site_eV": 1.32, "neighbours_there_Å": "O 2.14, O 2.16, O 2.44, O 2.46", "guest_moves_Å": 0.2, "film's_largest_move_Å": 1.2}, {"top_eV": 2.34, "neighbours_at_the_top_Å": "O 2.14, O 2.15, O 2.30, O 2.42, Y 2.92", "next_site_eV": 1.38, "neighbours_there_Å": "O 2.20, O 2.23, O 2.30, O 2.50, O 2.57, Y 2.92", "guest_moves_Å": 3.4, "film's_largest_move_Å": 0.4}, {"top_eV": 2.38, "neighbours_at_the_top_Å": "O 2.12, O 2.24, O 2.25, O 2.40, O 2.43, Y 2.75", "next_site_eV": 2.26, "neighbours_there_Å": "O 2.12, O 2.14, O 2.19, O 2.37, O 2.46, Y 2.63, Y 2.85", "guest_moves_Å": 2.6, "film's_largest_move_Å": 0.4}], "film's_bonds_changed_at_the_end": {"broken": {"Y–O": 12, "Si–O": 2}, "made": {"Y–O": 12, "Si–O": 2}}, "lasting_change_in_the_film_eV": -0.37}}, "cell 2": {"search": "4 paths that a learned potential proposed, 1213 pulls (6 of them drawing together atoms of the film that had lost a bond) and 20 bands met 354 sites and 57 converged saddles, in 33,611 force calls, of which the last 7,285 gained little or nothing. It had gone on from a lower site that was found after it first ended.", "barrier_eV": {"r²SCAN": 2.84, "r²SCAN+rVV10": 2.85, "PBEsol": 2.37, "HSE06": 2.74, "DD-PBE0": 2.74}, "r²SCAN": {"lowest_site": {"film's_bonds_changed": {"broken": {"Y–O": 25, "Si–O": 1}, "made": {"Y–O": 23, "Si–O": 2}}, "neighbours_Å": "O 2.16, O 2.25, O 2.43, O 2.45", "guest's_Bader_charge_e": 0.6, "cell's_moment_μB": 1.0, "guest's_Hirshfeld_moment_μB": 0.8, "highest_filled_level": {"over_the_film's_valence_edge_eV": 1.2, "share_on_the_guest": 0.85}, "lowest_empty_level": {"over_the_film's_valence_edge_eV": 3.18, "share_on_the_guest": 0.75}, "film's_strain_energy_eV": 0.04, "atoms_within_3.6_Å_of_the_guest_xyz": "O 1.40 0.64 1.52; O -1.05 -0.24 -1.97; O 1.51 -1.73 -0.80; O -1.71 1.54 0.86; Si -0.43 1.15 -2.52; O -1.47 -2.59 0.39; O 1.21 1.06 -2.63; O -0.92 2.49 -1.70; Y -0.38 3.25 0.40; O 1.83 2.85 -0.09; Si 1.06 1.45 2.88; Y 1.11 -3.13 0.80; O -2.40 -0.84 2.29; Y -1.33 -2.50 -2.06; Si 3.06 -1.44 -1.21"}, "highest_top": {"distance_from_the_lowest_site_Å": 5.6, "film's_bonds_changed_since_then": {"broken": {"Y–O": 2}, "made": {"Y–O": 2}}, "neighbours_Å": "O 2.04, O 2.09, O 2.49, Y 2.65", "guest's_Bader_charge_e": 0.54, "cell's_moment_μB": 1.0, "guest's_Hirshfeld_moment_μB": 0.72, "highest_filled_level": {"over_the_film's_valence_edge_eV": 0.07, "share_on_the_guest": 0.66}, "lowest_empty_level": {"over_the_film's_valence_edge_eV": 1.37, "share_on_the_guest": 0.69}, "film's_strain_energy_eV": 0.95, "atoms_within_3.6_Å_of_the_guest_xyz": "O 0.91 -1.83 0.02; O -1.54 1.13 0.84; O -1.03 -1.31 1.85; Si -0.30 -2.47 0.90; Y 0.77 1.19 -2.24; Si -2.19 -0.15 1.60; O 0.16 -0.83 -2.63; O 1.55 1.81 1.52; O 0.50 2.83 -0.67; O 2.67 0.45 -1.31; Y 3.11 -1.59 -0.09; Si 1.28 3.19 0.72; O -3.35 -0.82 0.70; Y -1.67 3.16 0.13; O -1.39 -3.32 0.05"}, "hops": [{"top_eV": 2.63, "neighbours_at_the_top_Å": "O 2.15, O 2.15, O 2.18, O 2.46, Y 2.73", "next_site_eV": 1.46, "neighbours_there_Å": "O 2.19, O 2.27, O 2.31, O 2.56", "guest_moves_Å": 5.9, "film's_largest_move_Å": 0.5, "lesser_sites_passed": 3}, {"top_eV": 1.96, "neighbours_at_the_top_Å": "O 2.11, O 2.31, O 2.54, O 2.62", "next_site_eV": 1.74, "neighbours_there_Å": "O 2.13, O 2.14, O 2.21, Y 2.65", "guest_moves_Å": 1.4, "film's_largest_move_Å": 0.9}, {"top_eV": 2.84, "neighbours_at_the_top_Å": "O 2.04, O 2.09, O 2.49, Y 2.65", "next_site_eV": 1.49, "neighbours_there_Å": "O 2.11, O 2.20, O 2.26, O 2.38", "guest_moves_Å": 3.1, "film's_largest_move_Å": 1.0, "lesser_sites_passed": 3}, {"top_eV": 2.1, "neighbours_at_the_top_Å": "O 2.04, O 2.41, O 2.50", "next_site_eV": 1.66, "neighbours_there_Å": "O 2.04, O 2.21, O 2.37, O 2.38", "guest_moves_Å": 1.7, "film's_largest_move_Å": 0.3}, {"top_eV": 1.86, "neighbours_at_the_top_Å": "O 2.01, O 2.17, O 2.28", "next_site_eV": 1.55, "neighbours_there_Å": "O 2.02, O 2.12, O 2.46", "guest_moves_Å": 1.2, "film's_largest_move_Å": 0.4}, {"top_eV": 1.71, "neighbours_at_the_top_Å": "O 2.04, O 2.21, O 2.61", "next_site_eV": 0.6, "neighbours_there_Å": "O 2.19, O 2.20, O 2.27, O 2.30", "guest_moves_Å": 1.9, "film's_largest_move_Å": 0.4}], "film's_bonds_changed_at_the_end": {"made": {"Y–O": 1}}, "lasting_change_in_the_film_eV": 0.07}}}, "run_times": ["further relaxations at one charge, in r²SCAN at the searches' cutoff, in our DFT code, 2 runs (111 atoms): 91 to 96 s each on one H100.", "a stretch of the search for hops, in r²SCAN at the searches' cutoff, in our DFT code, 6 runs (111 atoms): 649 to 4,234 s each on one H100.", "searches for saddles and their ends with a learned potential, and not DFT, 4 runs (111 atoms): 152 to 402 s each on one shared H100.", "saddles from proposed paths, in r²SCAN at the searches' cutoff, in our DFT code, 2 runs (111 atoms): 119 to 158 s each on one H100.", "bands that could complete a lower chain, in r²SCAN at the searches' cutoff, in our DFT code, 2 runs (111 atoms): 74 to 91 s each on one H100.", "single points in r²SCAN, with the search for lower states, in our DFT code, 9 runs (110 to 111 atoms): 163 to 774 s each on 8 vCPUs (AMD EPYC 9755).", "single points in r²SCAN, then r²SCAN+rVV10, then PBEsol, with the search for lower states, in our DFT code, 4 runs (111 atoms): 277 to 332 s each on 8 vCPUs (AMD EPYC 9755).", "single points in HSE06, then DD-PBE0, with the search for lower states, in our DFT code, 4 runs (111 atoms): 27 to 36 s each on one H100.", "relaxations of the film with the guest taken out, in r²SCAN at the searches' cutoff, in our DFT code, 3 runs (110 atoms): 161 to 251 s each on 4 vCPUs (AMD EPYC 9755)."]}